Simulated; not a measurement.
{"material": "amorphous SiO₂/largely crystalline HfO₂ with an oxide layer of 50% Na and 50% Zr", "family": "dipole layers between amorphous silica and largely crystalline hafnia", "design": {"dopant": "Zr", "codopant": "Na", "share": 50}, "added_cations_1e14_per_cm2": {"Na": 3.63, "Zr": 3.63}, "method": "Learned potentials made this structure. NEP89 quenched the two films, and PET-MAD relaxed them, and then, with every mass set to 25 u, melted the middle of the stack at 5000 K, held it at 3200 K for 4.5 ps, cooled it to 1400 K in 9 ps and then to 100 K, and relaxed it. r²SCAN at 500 eV (PAW, Γ point, dipole correction) then relaxed it for up to 12 steps, towards 0.12 eV/Å. Atoms tagged 0 stayed where the potentials put them, and those tagged 2 moved as one body. The undoped stacks' and crystalline oxides' values were calculated beforehand in the DFT code, with the same PAW files. A threshold shift is the vacuum step of a blank, which is the same stack with a layer of HfO₂, less this stack's.", "check_against_measurements": "This method missed its check: for six elements, differences between mean shifts were 0.32 V off, where 0.25 was allowed and predicting no change gives 0.44. That supports a large change's direction, and not its size. The other quantities are unchecked. No measured shift was compared for Na. No measured shift was compared for Zr.", "limits": "There is no silicon channel, gate metal or fixed charge, and the layer was put at the interface by hand. The potentials have no explicit long-range electrostatics. PET-MAD's energies favour large dipoles more than r²SCAN's do, so it probably exaggerates differences between layers. The slab's free faces can set its gap. The melt's height is fixed by an assumed volume for each oxide, which the added thickness mostly repeats.", "note": "This is one small glass. Its step scatters from glass to glass by 0.6 to 1.2 V, depending on the layer, so only the mean of many is a prediction. A state's shares are as the DFT code divides it among the atoms, and another division would give other shares.", "zero_of_the_shifts": "The blank only adds HfO₂ to HfO₂, which should shift nothing, yet its vacuum step lies 0.26 ± 0.05 V from that of the stack with no layer, for an unknown cause. So the zero of these shifts is unsure by about that much, and those from the blank were mostly more negative than the measured ones.", "threshold_shift_of_all_cells_V": {"mean": -0.966, "standard_error": 0.083, "cells": 127, "mean_from_the_stack_with_no_layer": -0.701}, "r2SCAN": {"vacuum_step_hafnia_less_silica_eV": -1.907, "slab_gap_eV": 3.474, "highest_filled_state_shares": {"O": 0.94, "Si": 0.05, "Hf": 0.0, "Na": 0.02, "Zr": 0.0}, "lowest_empty_state_shares": {"O": 0.4, "Si": 0.0, "Hf": 0.6, "Na": 0.0, "Zr": 0.0}, "threshold_shift_V": 0.29, "largest_force_left_eV_per_angstrom": 0.073, "dopants": {"Na": {"effective_coordination_number": 4.49, "oxygen_bond_angstrom": 2.399, "share_of_its_oxygens_on_Si": 0.78, "share_of_its_oxygens_on_Hf": 0.44}, "Zr": {"effective_coordination_number": 5.47, "oxygen_bond_angstrom": 2.095, "share_of_its_oxygens_on_Si": 0.33, "share_of_its_oxygens_on_Hf": 0.72}}, "Si_O_Si_bridges": 41, "oxygens_on_one_Si": 14, "O_O_bonds": 0}, "structure_from_the_learned_potentials": {"cell_angstrom": [10.5, 10.5, 28.0], "elements": "O O O O Si O Si O O O O O Si O O Si Si Si O Si Si O O O Si O Si O O Si O O O Si O O O O O Si Si O O Si O O O O O Si Si O O O O O O Si Si O Si O O O Si Si O O Si O O Si O O Hf Hf O O O O O O O O O Hf Hf O Hf O Hf Hf Hf Hf O O Hf O Hf O O O O O O O O Hf Hf O Hf Hf Hf O O O Hf O O O O O O Hf O Hf O O O O O O Hf Hf O O O Hf O O O O Hf Hf O O Na O Na Zr Na Zr Zr O O O Na O O Zr O O", "tags": "101100001101111010111001000011101101111100010001011101000000111001010010112112121122211212111222212212111212222211222221211211111212212111122212111111111111111111", "positions_angstrom": [[4.906, 8.07, 10.026], [8.443, 6.073, 7.6], [6.58, 6.067, 11.84], [3.342, 1.74, 12.606], [9.724, 2.888, 8.082], [2.887, 0.908, 7.786], [4.263, 3.494, 6.754], [10.034, 6.24, 5.59], [0.623, 9.3, 9.966], [9.147, 0.216, 11.221], [4.219, 4.968, 6.087], [9.224, 6.429, 10.221], [3.576, 1.758, 9.01], [4.936, 5.474, 9.835], [1.564, 7.808, 14.052], [7.697, 0.242, 5.611], [2.585, 0.822, 11.552], [8.454, 5.959, 5.967], [7.22, 1.851, 10.554], [6.581, 5.761, 13.477], [6.496, 0.682, 13.677], [3.634, 6.554, 7.949], [2.22, 6.694, 5.784], [5.092, 5.305, 13.964], [1.938, 1.7, 6.7], [7.77, 4.581, 5.377], [6.352, 8.117, 5.871], [4.83, 7.526, 5.727], [9.185, 2.796, 12.065], [6.208, 0.62, 10.519], [6.157, 0.134, 12.116], [3.028, 2.708, 5.998], [8.893, 8.776, 8.726], [8.801, 5.431, 9.093], [8.655, 2.882, 6.894], [9.444, 1.96, 9.374], [4.097, 7.716, 12.596], [5.418, 3.731, 11.635], [2.479, 1.728, 10.196], [8.817, 1.808, 10.865], [7.491, 9.409, 8.254], [9.236, 10.458, 5.168], [0.541, 7.594, 7.685], [0.021, 9.881, 11.371], [6.641, 9.567, 5.139], [3.904, 3.24, 8.346], [10.012, 4.357, 8.716], [6.816, 9.862, 9.661], [6.643, 8.289, 7.454], [4.049, 6.749, 9.469], [6.141, 4.878, 10.742], [3.301, 9.878, 11.245], [7.672, 0.173, 7.246], [10.152, 8.621, 12.328], [0.144, 10.117, 7.453], [0.609, 8.67, 5.284], [5.844, 3.1, 6.583], [0.024, 8.908, 8.533], [0.727, 7.261, 6.085], [7.322, 1.73, 5.059], [10.487, 7.967, 13.799], [5.746, 2.045, 14.044], [2.759, 7.191, 10.405], [1.306, 0.767, 5.528], [0.179, 10.134, 5.822], [3.716, 8.332, 11.182], [0.671, 2.4, 7.501], [9.769, 6.533, 13.96], [3.73, 6.478, 6.351], [7.495, 7.1, 5.325], [4.903, 1.09, 9.683], [7.357, 3.101, 5.966], [0.148, 3.569, 14.28], [2.257, 1.433, 18.425], [7.42, 7.08, 22.513], [1.452, 3.532, 18.885], [7.054, 7.032, 14.353], [8.567, 1.83, 22.94], [4.978, 7.13, 17.458], [8.894, 3.581, 21.128], [7.575, 10.237, 17.228], [10.362, 8.871, 19.311], [3.317, 5.326, 22.938], [0.92, 3.577, 20.935], [0.881, 8.829, 22.893], [6.366, 0.321, 18.723], [8.926, 0.126, 15.894], [8.569, 8.828, 22.941], [6.009, 3.592, 18.752], [6.168, 3.582, 20.928], [0.66, 0.258, 18.754], [4.356, 3.306, 13.276], [0.541, 6.973, 18.75], [7.42, 3.58, 22.514], [3.323, 8.834, 22.937], [6.127, 8.831, 22.882], [4.759, 8.832, 21.407], [4.963, 5.396, 19.262], [10.011, 8.83, 21.418], [3.322, 1.83, 22.937], [4.922, 0.03, 17.197], [3.639, 3.58, 21.12], [8.587, 4.641, 16.063], [2.24, 7.67, 18.026], [0.142, 10.454, 16.897], [3.643, 7.081, 21.128], [0.522, 3.658, 17.136], [4.759, 1.832, 21.407], [7.423, 0.079, 22.514], [0.878, 1.832, 22.895], [10.01, 1.831, 21.42], [2.172, 3.579, 22.517], [3.896, 1.923, 17.135], [8.943, 2.114, 16.138], [8.892, 7.083, 21.122], [6.122, 5.331, 22.885], [2.172, 7.08, 22.518], [6.169, 7.079, 20.926], [0.922, 7.083, 20.934], [3.178, 3.78, 17.808], [3.642, 0.083, 21.121], [3.058, 2.399, 15.384], [4.959, 1.795, 19.257], [2.177, 0.08, 22.519], [5.502, 3.036, 16.947], [6.458, 6.904, 18.728], [7.347, 7.587, 16.974], [10.257, 1.963, 19.233], [7.438, 5.03, 18.465], [0.875, 5.334, 22.886], [6.312, 9.883, 14.644], [8.565, 5.333, 22.937], [4.756, 5.33, 21.409], [3.358, 5.989, 17.814], [6.126, 1.833, 22.881], [5.972, 8.883, 19.132], [10.07, 5.024, 19.214], [8.692, 6.586, 15.732], [7.558, 2.271, 18.655], [8.895, 0.08, 21.128], [0.921, 0.079, 20.938], [6.17, 0.079, 20.928], [5.68, 8.798, 16.253], [10.006, 5.333, 21.413], [10.164, 6.947, 16.987], [4.104, 8.116, 15.322], [1.683, 8.745, 16.13], [1.097, 0.384, 12.037], [9.891, 5.161, 12.004], [3.351, 6.692, 14.145], [7.369, 7.665, 10.418], [1.752, 3.917, 15.357], [8.78, 3.058, 14.222], [2.731, 4.593, 13.633], [7.606, 4.527, 13.617], [9.588, 8.91, 14.836], [7.786, 8.794, 13.126], [2.015, 5.46, 19.206], [8.125, 0.959, 13.963], [8.983, 3.625, 17.775], [2.6, 5.726, 15.965], [7.399, 4.648, 9.71]]}, "structure_after_r2SCAN": {"cell_angstrom": [10.5, 10.5, 28.0], "elements": "O O O O Si O Si O O O O O Si O O Si Si Si O Si Si O O O Si O Si O O Si O O O Si O O O O O Si Si O O Si O O O O O Si Si O O O O O O Si Si O Si O O O Si Si O O Si O O Si O O Hf Hf O O O O O O O O O Hf Hf O Hf O Hf Hf Hf Hf O O Hf O Hf O O O O O O O O Hf Hf O Hf Hf Hf O O O Hf O O O O O O Hf O Hf O O O O O O Hf Hf O O O Hf O O O O Hf Hf O O Na O Na Zr Na Zr Zr O O O Na O O Zr O O", "tags": "101100001101111010111001000011101101111100010001011101000000111001010010112112121122211212111222212212111212222211222221211211111212212111122212111111111111111111", "positions_angstrom": [[4.932, 8.039, 9.938], [8.443, 6.073, 7.6], [6.625, 6.006, 11.799], [3.465, 1.662, 12.54], [9.724, 2.888, 8.082], [2.887, 0.908, 7.786], [4.263, 3.494, 6.754], [10.034, 6.24, 5.59], [0.701, 9.315, 9.921], [9.207, 0.175, 11.178], [4.219, 4.968, 6.087], [9.222, 6.424, 10.212], [3.58, 1.76, 9.001], [4.969, 5.431, 9.814], [1.722, 7.76, 13.878], [7.697, 0.242, 5.611], [2.64, 0.781, 11.515], [8.454, 5.959, 5.967], [7.264, 1.819, 10.515], [6.688, 5.691, 13.428], [6.64, 0.596, 13.59], [3.634, 6.554, 7.949], [2.22, 6.694, 5.784], [5.208, 5.234, 13.937], [1.938, 1.7, 6.7], [7.77, 4.581, 5.377], [6.352, 8.117, 5.871], [4.83, 7.526, 5.727], [9.259, 2.76, 11.977], [6.224, 0.615, 10.484], [6.208, 0.088, 12.056], [3.028, 2.708, 5.998], [8.896, 8.783, 8.741], [8.807, 5.427, 9.081], [8.655, 2.882, 6.894], [9.475, 1.912, 9.332], [4.315, 7.738, 12.532], [5.496, 3.649, 11.582], [2.48, 1.712, 10.185], [8.858, 1.755, 10.812], [7.491, 9.409, 8.254], [9.236, 10.458, 5.168], [0.541, 7.594, 7.685], [0.093, 9.866, 11.328], [6.641, 9.567, 5.139], [3.904, 3.24, 8.346], [10.012, 4.357, 8.716], [6.798, 9.843, 9.642], [6.643, 8.289, 7.454], [4.07, 6.699, 9.461], [6.181, 4.819, 10.706], [3.34, 9.838, 11.176], [7.672, 0.173, 7.246], [10.255, 8.564, 12.222], [0.144, 10.117, 7.453], [0.609, 8.67, 5.284], [5.844, 3.1, 6.583], [0.024, 8.908, 8.533], [0.727, 7.261, 6.085], [7.322, 1.73, 5.059], [10.638, 7.874, 13.652], [5.882, 1.943, 13.987], [2.825, 7.128, 10.463], [1.306, 0.767, 5.528], [0.179, 10.134, 5.822], [3.805, 8.31, 11.142], [0.671, 2.4, 7.501], [9.949, 6.424, 13.784], [3.73, 6.478, 6.351], [7.495, 7.1, 5.325], [4.914, 1.101, 9.668], [7.357, 3.101, 5.966], [0.299, 3.508, 14.052], [2.524, 1.327, 18.145], [7.69, 6.972, 22.264], [1.739, 3.429, 18.652], [7.18, 6.961, 14.307], [8.838, 1.723, 22.692], [5.332, 6.85, 17.116], [9.164, 3.474, 20.879], [7.829, 10.14, 17.065], [10.642, 8.766, 19.064], [3.587, 5.219, 22.69], [1.19, 3.47, 20.686], [1.151, 8.722, 22.645], [6.566, 0.21, 18.487], [9.142, 0.035, 15.71], [8.839, 8.721, 22.692], [6.256, 3.492, 18.516], [6.438, 3.475, 20.68], [0.937, 0.162, 18.5], [4.466, 3.218, 13.248], [0.843, 6.88, 18.507], [7.69, 3.472, 22.266], [3.593, 8.726, 22.689], [6.397, 8.724, 22.634], [5.029, 8.725, 21.159], [5.216, 5.291, 19.043], [10.281, 8.723, 21.17], [3.592, 1.723, 22.688], [5.161, -0.038, 16.942], [3.909, 3.472, 20.871], [8.847, 4.538, 15.897], [2.554, 7.589, 17.814], [0.4, 10.371, 16.651], [3.914, 6.973, 20.879], [0.787, 3.554, 16.924], [5.029, 1.724, 21.159], [7.693, -0.029, 22.266], [1.148, 1.724, 22.647], [10.281, 1.724, 21.171], [2.443, 3.471, 22.269], [4.168, 1.856, 16.861], [9.192, 2.019, 15.982], [9.162, 6.976, 20.874], [6.393, 5.223, 22.636], [2.443, 6.972, 22.27], [6.44, 6.971, 20.678], [1.192, 6.975, 20.685], [3.482, 3.683, 17.613], [3.913, -0.025, 20.872], [3.318, 2.461, 15.138], [5.194, 1.707, 19.01], [2.448, -0.028, 22.271], [5.786, 2.938, 16.702], [6.726, 6.771, 18.504], [7.677, 7.524, 16.871], [10.525, 1.862, 18.983], [7.706, 4.92, 18.268], [1.145, 5.227, 22.638], [6.516, 9.754, 14.501], [8.835, 5.225, 22.689], [5.026, 5.222, 21.161], [3.63, 5.88, 17.569], [6.397, 1.725, 22.633], [6.084, 8.758, 18.842], [10.344, 4.919, 18.988], [8.92, 6.494, 15.582], [7.799, 2.168, 18.453], [9.166, -0.028, 20.88], [1.191, -0.028, 20.69], [6.44, -0.028, 20.68], [5.89, 8.651, 16.08], [10.277, 5.226, 21.165], [10.467, 6.805, 16.753], [4.236, 8.06, 15.221], [2.033, 8.737, 15.913], [1.163, 0.345, 12.045], [10.142, 5.048, 11.828], [3.503, 6.634, 13.996], [7.279, 7.58, 10.302], [1.878, 3.883, 15.124], [8.923, 3.005, 14.108], [2.851, 4.582, 13.421], [7.708, 4.462, 13.545], [9.721, 8.768, 14.71], [7.92, 8.664, 12.95], [2.283, 5.36, 18.96], [8.268, 0.886, 13.845], [9.244, 3.509, 17.611], [2.743, 5.655, 15.778], [7.424, 4.613, 9.659]]}, "run_times": ["melt and quench of 2 cells with the learned potential PET-MAD, 64 runs (162 atoms): 2,088 to 6,656 s each on 4 vCPUs (AMD EPYC, Intel Xeon).", "r²SCAN relaxation, 127 runs (162 atoms): 109 to 982 s each on 16 vCPUs (AMD EPYC, Intel Xeon).", "HSE06 single point, 4 runs (162 atoms): 477 to 1,001 s each on 16 vCPUs (AMD EPYC, Intel Xeon)."]}